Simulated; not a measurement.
{"formula": "Ti4AuSbN2", "space_group": "P-6m2", "property": "relaxed structure and formation energy", "method": {"name": "r²SCAN", "program": "dft", "known_error": "On compounds other than oxides and halides in our tests, it missed measured formation enthalpies by 0.06 eV per atom and volumes by 1.6% on average. Its competing phases and elements may have used any of our builds. Put on one zero, their energies agreed within 0.13 meV per atom in nine of ten, but about one magnetic run in fifty ended in another state."}, "notes": ["A learned potential took the relaxation's first steps, and DFT finished it. No distortion of lower symmetry was looked for, except any that an order of spins or orbitals brings, so the crystal may be unstable against one.", "The values with spin–orbit coupling rest on a further run, with no atom moved and the spins started along c. All the others leave it out.", "The hull is built from a list of measured and predicted phases of these elements, in the same method. Most of those were relaxed by a learned potential and then loosely by DFT, which in a few left the potential's cell as it was.", "In our tests the cohesive energies of 22 transition metals missed by 0.4 eV per atom on average, and a compound carries its elements' errors in proportion.", "The states at the Fermi level are averaged over about 0.1 eV.", "A label such as Ti1 counts that element's sites, in the structure's order.", "Our list of phases has no other structure of this formula, so none was compared."], "caution": "Some of these results are doubtful; see the notes after them.", "structure": {"cell": {"a": 3.132, "c": 13.103}, "sites": [["Ti", "2g", 0, 0, 0.3317], ["Ti", "2h", "1/3", "2/3", 0.1668], ["Au", "1a", 0, 0, 0], ["Sb", "1d", "1/3", "2/3", 0.5], ["N", "2i", "2/3", "1/3", 0.248]], "relaxed_in": "r²SCAN", "before_relaxation": {"source": "a calculated one from the Open Quantum Materials Database", "space_group": "P-6m2", "cell": {"a": 3.139, "c": 13.169}, "sites": [["Ti", "2g", 0, 0, 0.3315], ["Ti", "2h", "1/3", "2/3", 0.1679], ["Au", "1a", 0, 0, 0], ["Sb", "1d", "1/3", "2/3", 0.5], ["N", "2i", "2/3", "1/3", 0.2483]]}}, "values": {"formation_energy_eV_per_atom": -1.142, "energy_above_hull_meV_per_atom": 121, "cohesive_energy_eV_per_atom": 5.43, "band_gap_eV": 0.0, "states_at_fermi_level_per_eV_per_atom": 0.96, "unenhanced_sommerfeld_coefficient_mJ_per_K2_per_mol_of_atoms": 2.27, "density_g_per_cm3": 8.03, "volume_Å3_per_atom": 13.92, "magnetic_order": "ferromagnetic", "kind_of_order_is_decided_in_this_method": false, "formation_energy_with_spin_orbit_eV_per_atom": -1.149, "band_gap_with_spin_orbit_eV": 0.0, "dimensions_of_bonding": 3, "is_polar": false, "nearest_neighbours_Å": {"Ti–N": 2.1, "Ti–Au": 2.84, "Ti–Sb": 2.85}, "neighbours": {"Ti1": "3 N at 2.12 Å, 9 Ti (3 at 2.82 and 6 at 3.13 Å) and 3 Sb at 2.85 Å", "Ti2": "3 N at 2.10 Å, 9 Ti (3 at 2.82 and 6 at 3.13 Å) and 3 Au at 2.84 Å", "Au": "6 Ti at 2.84 Å and 6 Au at 3.13 Å [anticuboctahedron]", "Sb": "6 Ti at 2.85 Å and 6 Sb at 3.13 Å [anticuboctahedron]", "N": "6 Ti (3 at 2.10 and 3 at 2.12 Å) [NTi₆ octahedron, angles 84 to 97°]"}, "lowest_mixture_of_other_formulas": [{"formula": "Ti6N5", "space_group": "C2/m", "share_of_atoms": 0.458, "formation_energy_eV_per_atom": -1.854, "structure_is_from": "Alexandria"}, {"formula": "TiSb", "space_group": "P6_3/mmc", "share_of_atoms": 0.25, "formation_energy_eV_per_atom": -0.567, "structure_is_from": "the Materials Project"}, {"formula": "Ti2AuN", "space_group": "Cmcm", "share_of_atoms": 0.167, "formation_energy_eV_per_atom": -1.259, "structure_is_from": "Alexandria"}, {"formula": "TiAu2", "space_group": "Cmcm", "share_of_atoms": 0.125, "formation_energy_eV_per_atom": -0.489, "structure_is_from": "our own calculations"}], "energy_above_that_mixture_meV_per_atom": 121}, "notes_on_the_results": {"notes": ["Through its 3 N, each Ti shares edges with 3 Ti, and corners with 9 Ti (Ti–N–Ti 96 to 179°). That count leaves out Au and Sb.", "The formation energy is relative to ω-Ti (lower in r²SCAN than its usual form), fcc Au, rhombohedral Sb and N₂ molecules.", "The magnetic order is undecided, since the lowest states are too close to rank with confidence. DFT often gives a metal weak moments that the real one lacks, so this one's may not be real.", "Its states at the Fermi level have no value with spin–orbit coupling, since the ground state and the further runs with it and without it don't all have the same net moment, which may or may not be the coupling's doing."]}, "run_times": {"relaxation_and_ground_state": ["The learned potential PET-MAD, first guess at the structure, which DFT may not use (8 atoms): 10 s on 4 vCPUs (Intel Xeon).", "r²SCAN single point, 10 runs (8 atoms): from 6 s (363 k-points, light settings) to 32 s (1,024 k-points, spin-polarised) on 4 vCPUs, summing to 2.3 min.", "r²SCAN single point, 2 runs (16 atoms, spin-polarised, light settings): 19 s (288 k-points) and 29 s (216 k-points) on 16 vCPUs (AMD EPYC).", "r²SCAN relaxation (8 atoms, 432 k-points, 4 steps): 18 s on 4 vCPUs (Intel Xeon).", "r²SCAN single point with band energies (8 atoms, 1,024 k-points, bands at 164 k-points, spin-polarised): 17 s on 16 vCPUs (AMD EPYC).", "r²SCAN single point with density of states, 2 runs (8 atoms, 243 k-points, 1,944-point k-mesh for the density of states, spin-polarised): 10 to 11 s each on 16 vCPUs (AMD EPYC).", "r²SCAN+SOC single point with density of states (8 atoms, 243 k-points, 1,944-point k-mesh for the density of states): 38 s on 16 vCPUs (AMD EPYC).", "Together these used 44 vCPU-minutes."]}}